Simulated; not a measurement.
{"formula": "NaAg2F3", "space_group": "Pmmn", "property": "band gap", "method": {"name": "HSE06, without phonons or spin–orbit coupling, but for the values that name the coupling", "program": "dft", "known_error": "In our tests on 80 compounds of Cu or Ag, HSE06 missed the measured gap by 0.35 eV on average, and was usually too narrow."}, "notes": ["HSE06's band edges were sought on its k-mesh, at points where the ground state's bands lie at or near their edges, and where its own levels pointed to a narrower gap. So a place that symmetry doesn't fix is usually taken from those bands, and is only rough.", "Coordinates of k are in the reciprocal axes of the conventional cell."], "structure": {"origin_choice": 2, "cell": {"a": 3.239, "b": 10.715, "c": 4.731}, "sites": [["Na", "2a", 0.25, 0.25, 0.1863], ["Ag", "4e", 0.25, 0.5746, 0.3106], ["F", "2a", 0.25, 0.25, 0.6855], ["F", "4e", 0.25, 0.6029, 0.8154]], "relaxed_in": "r²SCAN", "starting_structure": "a calculated one from the Alexandria database"}, "values": {"band_gap_eV": 2.14, "gap_type": "indirect", "valence_top_at": "near k = (0.46, 0.01, 0.5)", "conduction_bottom_at": "Γ", "least_direct_gap_eV": 2.54, "least_direct_gap_at": "Γ", "band_gap_with_spin_orbit_eV": 2.11}, "ground_state": {"method": "r²SCAN", "program": "dft", "energy_above_hull_meV_per_atom": 10, "band_gap_eV": 0.81, "magnetic_order": "none"}, "notes_on_the_results": {"notes": ["The gap with spin–orbit coupling is HSE06's, less the 0.03 eV that the coupling takes from the gap in r²SCAN on this structure."]}, "run_times": {"this_property": ["HSE06 single point with band energies (12 atoms, 120 k-points, bands at 6 k-points): 42 s on 16 vCPUs (Intel Xeon).", "r²SCAN+SOC single point with band energies (12 atoms, 100 k-points, with a search for the band edges over many further k-points): 15 s on 16 vCPUs (Intel Xeon).", "Together these used 15 vCPU-minutes.", "Of these, the runs added for a study of the band edges with spin–orbit coupling (methods run: r²SCAN+SOC) used 4.0 vCPU-minutes.", "A calculation may also rest on runs that weren't added for it."]}}